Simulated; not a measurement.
{"step": "CH2C(CH2)NH* → CH2C(CH2)N* + H*", "face": "CoSi₂(111)", "about": "Part of a network of reactions for the thermal atomic layer deposition of CoSi2 on itself. The slab was cut from the crystal at rev-vdW-DF2's lattice (a = 5.349 Å), and is 10.7 Å thick, with its lowest 50% of atoms held and Si outermost. In rev-vdW-DF2 it had the lowest surface energy of 18 endings of 9 low-index faces that aren't polar, each in its smallest cell, at chemical potentials midway between those of the film's equilibria with its two neighbouring solids. In rev-vdW-DF2's tests of this slab with Cl, CO and an adatom, a finer k-mesh than the energies' moved an energy of adsorption by up to 0.02 eV (1.6%), a wider cell (where the site was the same) by 0.01 eV (1.2%), and more held layers by 0.09 eV (7.5%), where the percentages are of those energies' mean size.", "method": "Plane-wave PAW DFT in our DFT code. rev-vdW-DF2 made the structures and vibrations, from starts that learned potentials proposed, and r²SCAN+rVV10, optB88-vdW and RPBE are single points on those structures. optB88-vdW is close kin to rev-vdW-DF2, so their agreement shows little, and RPBE has no dispersion, so it binds large fragments too weakly. A star marks what is adsorbed. Each fragment is alone in its cell on a clean face, where a film that grows is crowded and rough. Energies are electronic, with no zero-point energy unless they say so. The slab is Co36Si72, with its lowest 54 atoms held, in a cell of 1.12 nm² by 27.5 Å, with a dipole correction. Its k-mesh is 2×2 shifted for structures and 3×3 shifted for energies, which are extrapolated from a Gaussian smearing of 0.2 eV. Each energy had a search for lower electronic states. rev-vdW-DF2's also tested for a magnet, and the other methods have spin only where it found one. Wavenumbers are with the slab held still, so by the reduced mass the stretch of a bond to one of its atoms is too low, by up to about half where that atom is much the lighter. Reactants and products are each at their lowest found, and apart, from runs that aren't among those timed here. Atoms count as bonded within 1.22 times the sum of their covalent radii plus 0.1 Å, and hollows of different stacking aren't told apart.", "search": "The learned potential PET-MAD began 18 scans and 40 guesses with the bonds half made, and refined the lowest, which it also tried at 24 other places. Another learned potential climbed from 32 copies of the lowest tops. DFT tried 3 of the lowest paths, and a lower one may exist. Moves between sites and conformers are taken to be faster than the step. One calculator jumped between all these structures, which is the likely cause of any warning on its trajectory's energy.", "known_errors": ["Against 15 barriers of small molecules on Ru, Rh, Ir and NiAl, derived from measurements (three are those of functionals that match molecular beams, one of them RPBE), the mean absolute error was 0.41 eV (46% of the mean size) in rev-vdW-DF2, 0.50 (55%) in r²SCAN+rVV10, 0.35 (39%) in optB88-vdW and 0.16 (18%) in RPBE. On average rev-vdW-DF2 put the 7 from the gas 0.56 eV (77%) too low, the 5 splittings on the surface 0.29 eV (31%) too low and the 3 recombinations 0.28 eV (22%) too high. In rev-vdW-DF2, 29 differences between them of over 0.2 eV (0.87 on average) were 58% off, and 86% had the right sign. So rev-vdW-DF2 missed our pass mark (0.2 eV and 25%, with differences under 50% off and 85% right in sign). RPBE met it. Trends between faces are barely tested. No measured case had a halogen, a precursor or a large ligand, or was on Mo or a silicide.", "A random 162 steps were searched again on PET-MAD alone, about three times as hard and from another seed. In rev-vdW-DF2 its top was over 0.1 eV lower (about 14% of a typical barrier) in 24, and that much higher in 11. Only 10 of the lower ones were converged saddles that lead to the products, and those were at most 0.5 eV lower.", "As a test of the program alone, VASP made r²SCAN+rVV10 single points on the same structures for 1099 steps of smaller fragments without spin. Its barriers differed from our DFT code's by a mean 0.004 eV (0.6% of their mean size), and by at most 0.03."], "outcome": "The top is a saddle that was converged on DFT's forces, with a negative curvature along its mode. DFT relaxations from its two sides gave the structures before and after it. Those could stop at 0.05 eV/Å, so either may be a shelf and no true minimum.", "top_above_the_reactants_eV": {"rev-vdW-DF2": 0.93, "r²SCAN+rVV10": 0.99, "optB88-vdW": 1.0, "RPBE": 1.03, "range": "0.10 eV, 10% of their mean size (0.07 eV without RPBE)"}, "reaction_energy_eV": {"rev-vdW-DF2": 0.06, "r²SCAN+rVV10": 0.0, "optB88-vdW": 0.11, "RPBE": 0.14, "range": "0.14 eV, of values near zero (0.11 eV without RPBE)", "signs": "too near zero to tell"}, "rates": {"about": "By transition-state theory, at kT/h over the highest in free energy of the top and the two sides, with no tunnelling, diffusion or count of equivalent paths. Where two fragments meet, a constant is per site, and is to be multiplied by both coverages. The adsorbate's atoms vibrate harmonically on a rigid slab, with imaginary modes and those under 50 cm⁻¹ raised to that, which understates the entropy of what is loosely bound.", "°C": [200, 300, 400], "forward": {"rev-vdW-DF2_zero_point_change_to_the_top_eV": -0.18, "rev-vdW-DF2_prefactor_over_the_top_at_300_°C_per_s": "3.3e+12", "log10_rate_constant_per_s": {"rev-vdW-DF2": [4.4, 5.9, 6.9], "r²SCAN+rVV10": [3.8, 5.4, 6.5], "optB88-vdW": [3.7, 5.3, 6.4], "RPBE": [3.4, 5.1, 6.2], "range": [1.0, 0.8, 0.7], "range_without_RPBE": [0.7, 0.6, 0.5]}}, "backward": {"rev-vdW-DF2_zero_point_change_to_the_top_eV": -0.04, "rev-vdW-DF2_prefactor_over_the_top_at_300_°C_per_s": "1.1e+13", "log10_rate_constant_per_s": {"rev-vdW-DF2": [4.2, 5.8, 6.9], "r²SCAN+rVV10": [2.9, 4.7, 6.0], "optB88-vdW": [3.9, 5.6, 6.7], "RPBE": [4.0, 5.6, 6.7], "range": [1.3, 1.1, 0.9], "range_without_RPBE": [1.3, 1.1, 0.9]}}}, "in_rev-vdW-DF2": {"apart": {"CH2C(CH2)NH*": "C to 1 Si; N to 1 Co and 1 Si", "CH2C(CH2)N*": "C to 1 Si (×2); N to 1 Co and 1 Si", "H*": "H to 1 Co and 1 Si"}, "along_the_path": {"before": {"eV_against_the_top_on_the_structures_mesh": -0.85, "parting_N8–H9_Å": 1.03, "bonded": "C to 1 Si (×2); N to 1 Si"}, "top": {"eV_against_the_top_on_the_structures_mesh": 0.0, "parting_N8–H9_Å": 1.51, "bonded": "C to 1 Si (×2); N to 1 Co and 1 Si; H to 1 Co"}, "after": {"eV_against_the_top_on_the_structures_mesh": -0.46, "parting_N8–H9_Å": 2.31, "bonded": "C to 1 Si (×2); N to 1 Co and 1 Si; H to 1 Co and 1 Si"}}, "at_the_top": {"bonds_to_the_slab_Å": {"C1–Si(s)": [1.97], "C5–Si(s)": [2.14], "N8–Si(s)": [1.78], "N8–Co(s)": [2.16], "H9–Co(s)": [1.62]}, "own_bonds_Å": {"C1–H2": 1.1, "C1–H3": 1.1, "C1–C4": 1.48, "C4–C5": 1.45, "C5–H6": 1.1, "C5–H7": 1.09, "C4–N8": 1.35}, "bader_charge_e": -1.62, "bader_charges_e": {"C1": -0.54, "H2": 0.05, "H3": 0.04, "C4": 0.49, "C5": -0.38, "H6": 0.04, "H7": 0.05, "N8": -1.4, "H9": 0.03}, "work_function_eV": {"clean": 5.15, "with_it": 4.51}, "d_band_centre_of_the_bonded_atoms_when_clean_eV": -1.26, "largest_move_of_a_slab_atom_Å": 0.22, "wavenumbers_cm-1": "1207i 159 187 244 298 349 430 471 609 660 713 739 750 896 925 997 1023 1068 1246 1334 1397 1418 1481 2967 2992 3048 3071", "structure_Å": "C1 0.00 0.00 1.91; H2 0.09 1.01 2.34; H3 0.65 -0.71 2.43; C4 -1.41 -0.43 1.79; C5 -1.75 -1.83 2.00; H6 -1.08 -2.35 2.69; H7 -2.81 -2.02 2.22; N8 -2.27 0.45 1.25; H9 -1.68 1.80 0.96; Si(s) 0.48 0.21 0.01; Si(s) -1.54 -2.83 0.13; Co(s) -1.51 1.32 -0.58; Si(s) -3.54 0.17 0.03"}}, "run_times": ["a search for a fragment's poses with the learned potential PET-MAD (117 atoms): 730 s on 16 vCPUs (Intel Xeon).", "a search for a step's saddles with the learned potential PET-MAD (117 atoms): 1,074 s on 16 vCPUs (AMD EPYC).", "rev-vdW-DF2 search for a saddle and its ends in our DFT code, with the learned potential PET-MAD choosing the steps (117 atoms): 796 s on 16 vCPUs (AMD EPYC).", "rev-vdW-DF2 relaxation of a slab in our DFT code (108 atoms): 32 s on 16 vCPUs (AMD EPYC).", "rev-vdW-DF2 single point on a slab in our DFT code, with a search for lower electronic states, 3 runs (108 to 117 atoms): 19 to 322 s each on 16 vCPUs (AMD EPYC).", "r²SCAN+rVV10 single point on a slab in our DFT code, with a search for lower electronic states, 2 runs (108 to 117 atoms): 115 to 240 s each on 16 vCPUs (AMD EPYC).", "optB88-vdW single point on a slab in our DFT code, with a search for lower electronic states, 2 runs (108 to 117 atoms): 45 to 78 s each on 16 vCPUs (AMD EPYC).", "RPBE single point on a slab in our DFT code, with a search for lower electronic states, 2 runs (108 to 117 atoms): 34 to 41 s each on 16 vCPUs (AMD EPYC).", "searches for saddles and their ends with a learned potential, and not DFT (117 atoms): 18 s on one shared H100.", "rev-vdW-DF2 force constants of an adsorbate by finite differences in our DFT code, 2 runs (117 atoms): 493 to 939 s each on 16 vCPUs (AMD EPYC)."]}